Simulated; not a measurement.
{"formula": "Pd", "space_group": "Fm-3m", "property": "the elastic constants, and the bulk, shear and Young's moduli", "method": {"name": "small strains, starting from the crystal as relaxed in PBE+D3", "program": "our DFT code", "run_in": "PBE+D3", "as_run": ["Our DFT code strained the relaxed crystal, in PBE+D3."], "in_general": "The cell is strained slightly along each independent direction, its atoms are relaxed, and the elastic constants are read from the stresses, in the ground state's own method and magnetic order. The moduli are Hill's means for a dense polycrystal at 0 K. They say how a perfect crystal gives at first, and nothing of when it yields or breaks. Our DFT code, VASP or ABINIT gives the forces and stresses, and our own scripts fit the constants to them. Outside our DFT code they also relax the atoms, and they correct VASP's stress for its cutoff."}, "notes": ["Our DFT code strained the relaxed crystal, in PBE+D3."], "values": {"bulk_modulus_in_GPa": 194, "shear_modulus_in_GPa": 51, "Young's_modulus_in_GPa": 140}, "structure": {"cell": {"a": 3.89}, "sites": [["Pd", "4a", 0, 0, 0]], "relaxed_in": "PBE+D3", "starting_structure": "a measured one from the Crystallography Open Database"}, "notes_on_the_results": {"notes": ["Elastic constants in GPa (atoms relaxed under strains of about 2%): C₁₁ = 233, C₁₂ = 174, C₄₄ = 73.4.", "A polycrystal, by Hill's mean: bulk modulus 194 GPa, shear modulus 50.9 GPa, Young's modulus 140 GPa, Poisson's ratio 0.38."]}, "run_times": {"this_calculation": ["Our DFT code, PBE+D3 relaxation in a fixed cell for the elastic constants, 2 runs (1 atom, 30×30×30 k-mesh, 1 step): 15 s each on 4 vCPUs (Intel Xeon)."]}}